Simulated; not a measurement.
{"formula": "BaNiCuGe2", "space_group": "I-4m2", "property": "plasma frequency and Fermi velocity", "method": {"name": "r²SCAN", "program": "The DFT code and BoltzTraP2 26.3.1", "known_error": "In our tests on 28 metals, its plasma frequencies missed the measured ones by 13% in the median and were mostly too high, most of all in the magnets Fe and FeSn, at 1.7 and 2.6 times the measured."}, "notes": ["BoltzTraP2 interpolated the bands from 187 irreducible k-points. The sums over the Fermi surface are at 300 K, without spin–orbit coupling. The plasma frequency is Drude's, unscreened. All electrons are taken to have one mean free path λ, which isn't calculated. Correlations that make electrons heavier are left out."], "structure": {"cell": {"a": 4.223, "c": 11.564}, "sites": [["Ba", "2a", 0, 0, 0], ["Ni", "2c", 0, 0.5, 0.25], ["Cu", "2d", 0, 0.5, 0.75], ["Ge", "4e", 0, 0, 0.345]], "relaxed_in": "r²SCAN", "starting_structure": "a calculated one from the Alexandria database"}, "values": {"plasma_frequency_eV": 4.6, "rms_fermi_velocity_1e5_m_per_s": 5.47, "resistivity_times_mean_free_path_1e-16_ohm_m2": 13.2, "lowest_plasma_frequency_eV": 3.29, "highest_plasma_frequency_eV": 5.13, "resistivity_times_mean_free_path_along_best_axis_1e-16_ohm_m2": 10.5, "resistivity_times_mean_free_path_along_worst_axis_1e-16_ohm_m2": 27.1}, "ground_state": {"method": "r²SCAN", "program": "dft", "energy_above_hull_meV_per_atom": 62, "magnetic_order": "none"}, "notes_on_the_results": {"notes": ["The plasma frequency is 5.13 eV in the ab plane and 3.29 along c, with a root mean square of 4.60. On their own k-mesh, these sums have 0.56 states per eV and atom at the Fermi level.", "The resistivity times λ is 10.5 × 10⁻¹⁶ Ω m² in the ab plane and 27.1 along c, with a harmonic mean of 13.2."]}, "run_times": {"this_property": ["r²SCAN single point with band energies, 3 runs (5 atoms, 512 k-points): from 16 s (bands at 87 k-points) to 46 s (bands at 320 k-points) on 4 vCPUs (AMD EPYC), summing to 93 s.", "BoltzTraP2, band interpolation and Boltzmann transport, 2 runs (5 atoms, 5 bands): 6 s (187 irreducible k-points) and 7 s (87 irreducible k-points) on 4 vCPUs (AMD EPYC).", "Together these used 7.1 vCPU-minutes."]}}